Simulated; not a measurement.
{"formula": "Ti5In2Sn", "space_group": "I4/mmm", "property": "surface energy and work function", "of": {"face": "(0 0 1)", "terminations": ["2 In, with 2 Ti at 2.22 Å beneath it as cut", "2 Ti, with TiSn at 2.07 Å beneath it as cut"]}, "method": {"name": "r²SCAN on a slab", "program": "dft", "known_error": "In our r²SCAN tests on four faces of Fe and Ni, work functions were 0.25 to 1.0 eV too low, and Fe's mean surface energy matched measurement; other magnets' are untested."}, "notes": ["The slab was started in the crystal's magnetic order, and no other was tried at the face.", "The surface stress is rough: in our test on one face of a metal, it went from 0.8 to 1.9 N/m with the mesh and the thickness.", "The moments are sizes, for each element's outermost atoms, however deep those lie. Each is within a sphere whose radius is about 0.4 of its atom's shortest bond, so a change in that bond at the face changes the value by that alone.", "The cut breaks 46.1 Ti–In (3.03 to 3.06 Å) bonds per nm², for the two new faces together.", "The slab's two sides differ, so its energy and stress are their means, and any pair of numbers is in the order of the terminations.", "The slab is bare and stoichiometric. A learned potential (PET-OMat) chose its cut and starting positions, from which r²SCAN relaxed it, with its middle held. A reconstruction may have been missed, and no other thickness was tried.", "The values leave out spin–orbit coupling."], "caution": "The crystal's structure or ground state is in some doubt; see the notes after the results.", "values": {"mean_surface_energy_J_per_m2": 1.8, "work_function_eV": [4.46, 4.01], "mean_tensile_surface_stress_averaged_over_directions_N_per_m": 1.3, "outer_atoms_move_out_from_slab_middle_A": [{"In": 0.01}, {"Ti": -0.06}], "moment_within_spheres_of_topmost_atoms_μB": [{"Ti": 0.64}, {"Ti": 0.77}], "their_moment_within_spheres_in_the_crystal_μB": [{"Ti": 0.57}, {"Ti": 0.57}]}, "structure": {"cell": {"a": 4.167, "c": 17.163}, "sites": [["Ti", "2a", 0, 0, 0], ["Ti", "8g", 0, 0.5, 0.1207], ["In", "4e", 0, 0, 0.2487], ["Sn", "2b", 0, 0, 0.5]], "relaxed_in": "r²SCAN", "starting_structure": "a calculated one from the Alexandria database", "slab": {"atoms": 16, "thickness_A": 17.2, "surface_cell": {"a": 4.17, "b": 4.17, "gamma": 90.0}}}, "ground_state": {"method": "r²SCAN", "program": "dft", "energy_above_hull_meV_per_atom": 8, "magnetic_order": "antiferromagnetic"}, "notes_on_the_results": {"notes": ["The remaining notes are on the crystal's structure and ground state.", "DFT often gives a metal weak moments that the real one lacks, so this one's may not be real."]}, "run_times": {"this_property": ["The learned potential PET-OMat, first guess at the structure, which DFT may not use (16 atoms): 9 s on 4 vCPUs (AMD EPYC).", "The learned potential PET-OMat, screening and relaxations of candidate slabs, 3 runs (at most 96 atoms): from 30 s (1 face) to 5.1 min (13 faces) on 16 vCPUs (AMD EPYC), summing to 7.1 min.", "r²SCAN relaxation in a fixed cell, 3 runs (spin-polarised, cell with vacuum): from 44 s (16 atoms, 81 k-points, 4 steps) to 37 min (48 atoms, 27 k-points, 8 steps) on 16 vCPUs, summing to 43 min.", "r²SCAN relaxation in a fixed cell (96 atoms, 15 k-points, spin-polarised, cell with vacuum, 7 steps): 23 min on 32 vCPUs (Intel Xeon).", "r²SCAN single point, 7 runs (spin-polarised): from 46 s (16 atoms, 676 k-points) to 13 min (16 atoms, 810 k-points) on 16 vCPUs, summing to 34 min.", "r²SCAN single point (96 atoms, 28 k-points, spin-polarised, cell with vacuum): 15 min on 32 vCPUs (Intel Xeon).", "Together these used 43 vCPU-hours.", "These runs were for 4 cuts of its faces together."]}}